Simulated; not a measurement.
{"formula": "Hf6PdCu", "space_group": "I4/mmm", "property": "optical response and colour of a metal", "method": {"name": "r²SCAN", "program": "dft", "known_error": "In our tests on 21 metals, its reflectance near 633 nm missed the measured one by 4 percentage points in the median, but by 19 to 28 in copper, TiN and AuAl₂, and in an earlier test by 38 in VN."}, "notes": ["The spectrum is that of independent particles, without local fields or spin–orbit coupling. The free electrons' damping isn't calculated, but taken as 0.1 eV. The transitions between bands are smeared by 0.1 eV, and their lifetimes, which would smooth peaks and dips, are left out.", "A reflectance is a flat surface's at normal incidence, and the colour is that of its mirror reflection in daylight. They and ε are means over polarisations. The film is free-standing and has that mean ε, and the sunlight is AM1.5G. The sphere is far smaller than the wavelength, and a value for a range is a mean over photon energy.", "The lowest plasmon is taken as the first energy at which ε₁ rises through zero with an ε₂ under 2, or under 5 if that zero is sharp. The strongest peak of energy loss can lie far higher. Over 8 eV ε₁ often grazes zero, so the plasmon can be many eV wide, and another zero could have counted. Its energy hasn't been tested against measurement."], "values": {"unscreened_plasma_energy_of_free_electrons_eV": 3.1, "least_unscreened_plasma_energy_over_polarisations_eV": 2.88, "polarisation_of_plasmon_and_onset": "none, as they are those of the mean ε", "lowest_plasmon_eV": 15.64, "interband_onset_eV": null, "reflectance_percent": {"450 nm": 52, "550 nm": 63, "633 nm": 63, "650 nm": 63}, "permittivity_at_633_nm": {"ε1": -6.8, "ε2": 26}, "interband_ε2": {"0.5 eV": 90, "0.75 eV": 55, "1 eV": 36, "1.25 eV": 35, "1.5 eV": 37, "2 eV": 25, "3 eV": 12, "5 eV": 9.1}, "plasmonic_quality_−ε1/ε2_at_633_nm": 0.26, "colour_CIELAB": {"L*": 83, "a*": -2, "b*": 8, "C*": 8}, "sunlight_absorbed_by_an_opaque_piece_percent": 38, "daylight_through_a_10_nm_film_percent": 21, "width_of_hyperbolic_range_eV": 0.0, "absorption_of_a_small_sphere_in_water_um2_per_um3": {"400 to 700 nm": 17, "700 to 1350 nm": 4.0}, "mean_interband_ε2_from_800_to_2500_nm": 46}, "structure": {"cell": {"a": 4.471, "c": 15.804}, "sites": [["Hf", "4e", 0, 0, 0.251], ["Hf", "8g", 0, 0.5, 0.1127], ["Pd", "2a", 0, 0, 0], ["Cu", "2b", 0, 0, 0.5]], "relaxed_in": "r²SCAN", "starting_structure": "a calculated one from the Alexandria database"}, "ground_state": {"method": "r²SCAN", "program": "dft", "energy_above_hull_meV_per_atom": 42, "magnetic_order": "none"}, "notes_on_the_results": {"notes": ["The free electrons' plasma energy is 3.10 eV (3.2 across c and 2.9 along c). The mean ε₁ first rises through zero at 1.08 eV, but with an ε₂ of 34 that is too damped to count as a plasmon. The lowest zero that is sharp, or has little loss, is the plasmon at 15.64 eV.", "The mean ε₂ of the transitions between bands is already over 1 at 0.3 eV, the lowest energy that is looked at, so no onset is given. A clear window, in which it stays under 1 just above the plasmon, is looked for only where the plasmon lies under 5 eV.", "At 633 nm, depending on the polarisation, it reflects 61% across c and 67% along c, a contrast of 6 points.", "The absorption of a small sphere of it in water has no strong, clear peak between 0.5 and 5 eV, but rises to 55 μm² per μm³ by 5 eV. The sphere's plasmon needs ε₁ near −3.5 and a small ε₂.", "From 4.32 eV to 5.26 eV, ε₁ is negative for one polarisation and positive for another, and that is the widest of several such stretches. But to count as hyperbolic it has to be larger in size than ε₂ in both, and no such range is 0.05 eV wide. Within that stretch it comes nearest at 4.61 eV, where ε is −1.4 + 11i across c and 1.2 + 9.5i along c."]}, "run_times": {"this_property": ["r²SCAN single point with independent-particle optics (8 atoms, 400 k-points, 200-point k-mesh for the optics, 178 bands, k·p interpolation between the k-points): 1.8 min on 4 vCPUs (AMD EPYC)."]}}